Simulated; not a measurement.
{"series": "The residual resistivity of Hf2Si (CuAl2 type) with defects, about 6 for each 100 of all the crystal's sites", "what_changes": "the defect", "about": "These values are gathered from the members' own records, and the series may have further members that aren't given here. A pair of members is compared in the methods that have both. The methods disagree on it if two put it in opposite orders, each by more than any stated margin, and it's otherwise too close to tell if one is within that margin. Signs are counted likewise. A percentage is null where the mean size is within the margin. Agreement between methods doesn't show that they're right.", "quantities": [{"quantity": "the residual resistivity, in µΩ·cm", "methods_and_checks": ["The Kubo–Greenwood formula on plane-wave DFT in VASP, with our own extrapolation from an added scattering rate η to none, in three random supercells of about 200 sites, with their atoms at rest after relaxations by a learned potential and then PBEsol. The cells' scatter leaves a value unsure by several per cent or more, in all the methods alike, so close members' order is unsure. We didn't calculate whether a crystal would hold so much disorder. We compared about 680 of our results with about 3 defects for each 100 sites, in PBEsol, with the dilute limit by another method and program, which they needn't match exactly. In hosts with ample carriers, about 530 defects with no spin gave a median of 0.99 times that limit, with four fifths between 0.78 and 1.22 times, and all between 0.3 and 2.5. Another 70 weak scatterers, whose limit is under 5 µΩ·cm, gave 0.8 to 2.3 times, and 34 that were run with spin 0.2 to 1.9. In semimetals and other hosts with few carriers, 46 gave 0.1 to 3.3 times. That leaves out the cases that we call unresolved and ten whose guests lay in another place, and no larger amount was compared. The functionals share these errors, so their spread is no bound on them. This method narrowly passed its lab check on crystals. r²SCAN (or PBEsol, for three with moments) was off by a factor of 1.32 on average, where our limit for passing is 1.35, against the measured residual resistivities of 21 crystals with 2 to 26% of vacancies or solutes. It gave 0.6 to 1.3 times the measured value, but 3.5 times for one nitride whose perfect crystal is unstable. It put in the right order all ten pairs that differ only in amount, and whose measured values differ by over 20%. None had interstitials or exchanged atoms, and none was of NiAl, TiN, Ru, Mo, Rh or Ir."], "members": [{"member": "Hf on sites of Si", "r²SCAN": 186.0, "PBEsol": 182.0, "LDA": 182.0}, {"member": "Si on sites of Hf", "r²SCAN": 102.0, "PBEsol": 104.0, "LDA": 107.0}, {"member": "vacancies on sites of Hf", "note": "A relaxation stopped early, with forces of up to 0.18 eV/Å and pressures of up to 0.2 GPa.", "r²SCAN": 154.0, "PBEsol": 150.0, "LDA": 149.0}, {"member": "vacancies on sites of Si", "r²SCAN": 114.0, "PBEsol": 101.0, "LDA": 98.9}], "agreement": {"margin": 2.0, "all methods": {"on_each_member's_sign": {"agree": 4, "disagree": 0}, "on_each_pair's_order": {"agree": 5, "disagree": 1}}, "PBEsol against r²SCAN": {"on_each_member's_sign": {"agree": 4, "disagree": 0}, "on_each_pair's_order": {"agree": 5, "disagree": 1}, "mean_difference": -4.75, "mean_absolute_difference_as_percent_of_the_mean_size": 4.1, "mean_absolute_difference_in_changes_between_members_as_percent_of_their_mean_size": 15.4}, "LDA against r²SCAN": {"on_each_member's_sign": {"agree": 4, "disagree": 0}, "on_each_pair's_order": {"agree": 5, "disagree": 1}, "mean_difference": -4.77, "mean_absolute_difference_as_percent_of_the_mean_size": 5.2, "mean_absolute_difference_in_changes_between_members_as_percent_of_their_mean_size": 21.0}}}]}